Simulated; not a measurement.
{"formula": "BiPO4", "space_group": "P2_1/m", "property": "refractive index and optical absorption", "method": {"name": "r²SCAN with spin–orbit coupling, by independent particles, with the shift that would give HSE06's gap without the coupling, and without excitons, local fields or phonons", "program": "dft", "known_error": "In our tests it missed 15 measured gaps of compounds of Tl, Pb or Bi by 0.4 eV on average, mostly too low, and eight refractive indices were 4% too high."}, "notes": ["Each transition is smeared by 0.1 eV, which limits how well an onset is placed.", "The remaining notes are on the crystal's structure and ground state.", "With spin–orbit coupling a gap in r²SCAN is usually too narrow, so it needn't be nearer the real one than the gap without."], "caution": "The crystal's structure or ground state is in some doubt; see the notes after the results.", "values": {"refractive_index_at_long_wavelengths": 1.96, "electronic_permittivity": 3.85, "refractive_index_at_589_nm": 2.01, "refractive_index_at_589_nm_by_polarisation": {"at 32° from a": 1.97, "along b": 1.99, "at 39° from c": 2.07}, "birefringence_at_long_wavelengths": 0.092, "birefringence_at_589_nm": 0.098, "abbe_number": 28, "onset_of_direct_absorption_at_1_per_μm_eV": 4.74, "onset_above_band_gap_eV": 0.1, "onset_of_direct_absorption_at_10_per_μm_eV": 4.89, "direct_absorption_at_589_nm_per_μm": 0, "efficiency_of_an_ideal_solar_cell_0.5_μm_thick_by_direct_absorption_percent": 0.0}, "structure": {"cell": {"a": 4.729, "b": 7.105, "c": 4.883, "beta": 96.7}, "sites": [["Bi", "2e", 0.1627, 0.25, 0.1398], ["P", "2e", 0.6933, 0.25, 0.6259], ["O", "2e", 0.3675, 0.25, 0.605], ["O", "2e", 0.7639, 0.25, 0.324], ["O", "4f", 0.1741, 0.5801, 0.2094]], "relaxed_in": "r²SCAN", "starting_structure": "a calculated one from the Materials Project"}, "measured": ["The measured optical gap is 4.2 eV, from a Tauc plot for an indirect gap, at an unstated temperature, by diffuse reflectance, on a powder, taken here to be of the form with space group P2_1/m (Pan et al., Catalysis Science & Technology, 2011).", "A measured optical gap includes the effect of vibrations, which usually narrow it, by as much as 1 eV in the widest gaps. The exciton's binding lowers it too, and only some calculations include that. It can lie above a calculated one where the gap is indirect or forbidden, or where it is read from a Tauc plot, which depends on the kind of transition that is assumed."], "ground_state": {"method": "r²SCAN", "program": "dft", "energy_above_hull_meV_per_atom": 0, "magnetic_order": "none"}, "notes_on_the_results": {"notes": ["Every transition is moved up by 0.78 eV, which without the coupling would make the least direct gap 5.58 eV, as in HSE06. The coupling narrows r²SCAN's least direct gap by 0.84 eV, to 3.96 eV, which the shift makes 4.74 eV. It narrows r²SCAN's band gap by 0.65 eV, and the same change turns the 5.29 eV in HSE06 into 4.64 eV.", "The polarisations' onsets lie close together: their spread, from where one reaches 1 per μm to where all do, is 0.05 eV.", "Up to 12 eV, the mean ε₂, smoothed, has peaks of 4.0 at 5.6 eV, 4.8 at 7.2 eV and 4.0 at 9.0 eV.", "Without the coupling, by the same functional and shift, absorption would reach 1 per μm at 5.60 eV, which is 0.31 eV above its band gap of 5.29 eV; the spread between polarisations would be 0.10 eV; the index at 589 nm would be 1.96; the Abbe number would be 36.0; a film's efficiency would be 0.0%.", "The remaining notes are on the crystal's structure and ground state.", "The crystal's relaxation moved far from the starting structure.", "Without spin–orbit coupling, a wide gap in r²SCAN of an oxide of Bi is typically within about 10% of the measured edge of absorption."]}, "run_times": {"this_property": ["r²SCAN single point (12 atoms, 60 k-points): 10 s on 4 vCPUs (Intel Xeon).", "HSE06 single point with band energies (12 atoms, 45 k-points, bands at 8 k-points): 17 s on 16 vCPUs (AMD EPYC).", "r²SCAN+SOC single point with band energies (12 atoms, 60 k-points, with a search for the band edges over many further k-points): 13 s on 16 vCPUs (AMD EPYC).", "r²SCAN+SOC single point with independent-particle optics (12 atoms, 108 k-points, 2,916-point k-mesh for the optics, 72 empty bands): 28 min on 16 vCPUs (AMD EPYC).", "r²SCAN single point with independent-particle optics (12 atoms, 108 k-points, 2,916-point k-mesh for the optics, 36 empty bands): 1.8 min on 16 vCPUs (AMD EPYC).", "r²SCAN single point with independent-particle optics (12 atoms, 100 k-points, 36 empty bands): 3.3 min on 4 vCPUs (AMD EPYC).", "Together these used 8.3 vCPU-hours."]}}